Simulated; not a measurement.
{"film": "amorphous InGaZnO₄ (cooled at 270 K/ps)", "defect": "one Cl in place of an O", "series": "Cl atoms in place of O in amorphous InGaZnO₄ (cooled at 270 K/ps), from site to site", "method": "Plane-wave PAW DFT in our DFT code, at the one k-point (¼, ¼, ¼) and at the film's own fixed lattice. r²SCAN found the structures, with the middle of a smooth cutoff at 330 eV in the searches and then at 540 eV. HSE06, DD-PBE0 and HISS are single points at those structures, at 510 eV. DD-PBE0 has 1/ε∞ = 0.279 of exact exchange, by the film's calculated ε∞, and HISS is a double range-separated hybrid. An even number of electrons was relaxed without spin, and then tested for a lower magnetic state in r²SCAN, but not in the hybrids. \"HSE06, relaxed\" is no single point, but has each structure converged again in HSE06. At each charge DFT relaxed starting structures about the site. Where a first round of those gave a form of the wanted sort, with an even number of electrons, a learned potential proposed more. The lowest form of that sort was taken, which needn't be the lowest in the cell. Where hops were searched, it then settled, step by step, into any lower minimum that it reaches with its charge kept, either over less than 0.2 eV or, if that minimum is no hop away, by a way no higher than its lowest hop. The film wasn't annealed about it. At +1 it's the ion Cl⁻ at the chosen O's site, or within 2.5 Å of it. At −1, r²SCAN searched for a form that traps two further electrons on metals, of which one lies within 4.2 Å of that site or of the ion. Where there is none, or the level (+1/−1) lies over the conduction edge, it's a shallow donor as far as this search shows, and any such trap is at most metastable. Its starts had the ion at or beside its site, so that form and level are for an ion that has had no time to diffuse away. Parting into a neutral vacancy and a distant ion is often lower, and is estimated apart, where both were calculated. That adds the vacancy's formation energy to that of the added ion that is its cell's lowest in r²SCAN, with no interaction or barrier. Charge 0 wasn't searched, since all three traps of one electron that we tested gave it to the band in a larger cell. A formation energy has the Fermi level at the same method's conduction edge, counts Cl from ½Cl₂ and O from ½O₂ at rest, and has Kumagai and Oba's correction for a charge's images. A level (q/q′) is the Fermi level at which those charges' lowest forms tie. Unless they say otherwise, levels are counted from the same method's conduction edge in the perfect cell, with its atoms at rest, so a positive one is in the band. The valence edge is that cell's highest filled level, and a level under it means that the holes would rather be in the band. Two charges' forms may lie at different places, and what is calculated from both then includes the energy of that move. The edges are from a 2×2×2 mesh through Γ. Electrons that spread over more than a quarter of the atoms are the band's, and give no value. Atoms' charges and spins, lengths and harmonic wavenumbers are r²SCAN's, the last with all but the defect's own atoms held. A free energy adds the ideal gases, those atoms' modes and an O₂'s spin states, less the chosen O's three modes for each O of the film that those atoms include or replace, and no other change in the film's vibrations or edges. To see whether the glass itself had relaxed, each of r²SCAN's forms was undone and relaxed, which can miss a gain. A form one hop away wasn't, and may include one. It's the end of a hop that was recorded, and others may end lower. In, Ga and Zn count as bonded to O, F or N within 2.65, 2.35 and 2.5 Å, and to Cl within 0.35 more. Two anions are bonded within 2.1 Å, or 2.3 with Cl. A metal's count of O leaves out an added O₂. Its bond to O is broken or made if it passes that length by 0.15 Å on both sides. Coordinates are in Å from the middle of the defect's anions, or from the O that has most of a lone hole, as are a form's distances to the chosen site and to other forms. The film's change leaves out any atom that is added or taken out, with its bonds.", "film's_making": "The film is modelled by 8 cubic, periodic and stoichiometric cells of 168 atoms, with no surface and no hydrogen of their own. A learned potential cooled each from a melt, at 270 K/ps from 1,900 to 700 K, at no pressure. r²SCAN relaxed the cells to zero pressure, though a cube keeps a shear stress of about 1 GPa, and aged them: it put a vacancy (neutral, and +2) or a proton at each O, or a hydride beside each metal atom, relaxed, undid that and relaxed again, and kept any form that was over 0.04 eV lower with no O–O or metal–metal bond. A wider search can still find lower ones. A sputtered or ALD film isn't made so, and its structure may differ.", "known_errors": "At 30 sites of ten such defects in three compositions, r²SCAN's search was repeated with up to twice the starts and other random shakes. Of their 55 forms, 51 kept their energy within 0.05 eV. The other four differed by 0.3 to 0.5 eV (20 to 35% of r²SCAN's mean gap), two each way, so a search can miss a lower form. The two that fell were among the five traps beside F or Cl, so the level (+1/−1) may well be too high, there by 0.15 eV. In cells four times as large, relaxed again in r²SCAN at the lower cutoff and with no new search, 55 formation energies moved by 0.13 eV, and 39 levels by 0.12 (root mean squares; both about 9% of that gap). Those of charged added O, of two holes and of two trapped electrons moved by up to 0.5. At the same structures, 16 r²SCAN levels differed in VASP by 0.04 eV, and 47 formation energies by 0.08 (root mean squares; 3 and 6% of that gap). At 15 sites this defect's formation energy at +1 was higher there, by 0.13 eV (9%) on average, for a reason that we haven't traced. From each method's conduction edge, 27 two-electron levels of added O, and of N, F or Cl in an O's place, lay on average 0.60 eV higher in r²SCAN than in the RPA with G₀W₀'s edge, and 0.42 higher in HSE06 (20 and 14% of G₀W₀'s gap). DD-PBE0's and HISS's differed from the RPA's by 2 and 4% of it (root mean squares).", "lab_check": "No energy or level of this defect in an amorphous film was compared with a measurement, so those and their trends with composition are unchecked. In crystals, the enthalpies of making ZnCl₂, GaCl₃ and InCl₃ from their metals' oxides and Cl₂, with O₂ given off, were compared with measured ones, at 298 K and with r²SCAN's harmonic modes. HSE06's were 0.06 eV off for each Cl (a root mean square; 25% of these small enthalpies), within our bar of 0.2 eV, r²SCAN's 28%, DD-PBE0's 24% and HISS's 9%. HSE06's changes between metals were off by 12% of the measured changes, within our bar of 50%. None has dispersion, which would lower these open crystals, so errors may cancel there. HSE06's gap of amorphous InGaZnO₄ is 21% under measured ones, and DD-PBE0's and HISS's are 8 to 9% over.", "cell": {"atoms": "In24 Ga24 Zn24 O96", "side_Å": 12.9, "film's_density_g/cm³": 5.75}, "site": "cell 7, site 73 (In2Ga2), an O that was chosen at random, apart from its cell's others", "that_O_in_the_perfect_film": {"its_metals_(and_how_many_O_each_has)": "Ga at 1.90 Å (5 O), Ga at 2.04 Å (5 O), In at 2.12 Å (6 O), In at 2.30 Å (6 O)", "Bader_charge_e": -1.31, "electron's_potential_energy_over_the_mean_at_O_eV": -0.1, "atoms_within_3.5_Å_of_it_xyz": "O 0.00 0.00 0.00; Ga 1.25 1.42 -0.17; Ga 0.52 -1.19 -1.57; In -0.93 -1.33 1.36; In -1.86 1.28 -0.40; O 1.28 0.57 -1.96; O -0.61 -2.46 -0.68; O -2.61 -0.67 0.24; O -0.09 2.67 -0.69; O 0.99 1.98 1.74; O -1.31 0.01 2.92; O 0.85 -2.48 1.85; O -2.09 0.61 -2.47; O 3.16 -0.70 0.98"}, "cell's_gap_eV": {"r²SCAN": 1.48, "HSE06": 2.6, "DD-PBE0": 3.58, "HISS": 3.5, "HSE06, relaxed": 2.66}, "calculated_static_permittivity_in_the_correction": 12.3, "charges": [{"charge": "+1", "starting_structures": "26", "it_is": "a chloride ion", "its_anions": [{"atom": "Cl", "its_metals_(and_how_many_O_each_has)": "Ga at 2.47 Å (4 O), In at 2.50 Å (5 O), In at 2.81 Å (4 O)", "Bader_charge_e": -0.68}], "from_the_chosen_site_Å": 1.16, "film's_change": {"furthest_move": "Ga by 1.35 Å", "move_over_0.5_Å": "1 Ga, 3 O and 2 In", "bonds_broken": "3 In–O and 1 Ga–O", "bonds_made": "1 In–O, 1 Ga–O and 1 Zn–O"}, "atoms_within_3.5_Å_xyz": "Cl 0.00 0.00 0.00; Ga 0.53 2.40 -0.24; In -1.82 -1.54 0.77; In -0.39 0.82 2.66; O 2.66 -1.07 0.22; O 0.08 0.16 -2.88; O -0.02 -2.70 1.13; O -0.93 2.47 -1.35; O -0.01 2.56 1.54; O 2.24 1.88 -0.65; Ga -0.27 -1.60 -2.59; O -2.13 -0.15 2.28; Ga 3.08 0.75 0.58; O -1.39 -2.54 -1.42; In -2.73 1.26 -1.19; Ga 1.79 -2.48 1.18; O -3.29 -0.70 -0.48", "its_own_atoms'_wavenumbers_cm⁻¹": [296, 210, 155], "formation_energy_eV": {"r²SCAN": 2.06, "HSE06": 2.28, "DD-PBE0": 2.66, "HISS": 2.66, "HSE06, relaxed": 2.29}, "of_which_the_images'_correction_in_r²SCAN_eV": 0.1, "to_add_for_a_free_energy_eV": {"against": "1 bar of Cl₂ and 0.2 bar of O₂"}}, {"charge": "−1", "starting_structures": "49, of which 38 shared their charge with a band, or had no bond to hold it", "it_is": "a chloride ion, with two electrons trapped near it", "its_anions": [{"atom": "Cl", "its_metals_(and_how_many_O_each_has)": "Ga at 2.56 Å (4 O), In at 2.65 Å (3 O), Ga at 2.67 Å (4 O), In at 2.86 Å (5 O)", "Bader_charge_e": -0.68}], "trapped_electrons": {"of_the_highest_filled_level": "In with 3 O has 20% (and gains 0.79 e), In with 4 O has 13% (and gains 0.38 e)", "closest_of_those_metals": "In–In at 2.72 Å, against 3.32 in the perfect film"}, "from_the_chosen_site_Å": 0.7, "film's_change": {"furthest_move": "O by 2.40 Å", "move_over_0.5_Å": "4 O, 2 In and 1 Ga", "bonds_broken": "5 In–O and 1 Ga–O", "bonds_made": "2 In–O and 2 Ga–O"}, "atoms_within_3.5_Å_xyz": "Cl 0.00 0.00 0.00; Ga 0.71 2.45 0.21; In -1.60 -1.08 1.80; Ga -0.02 -1.39 -2.28; O 0.26 0.36 -2.77; In -2.43 1.30 -0.77; O -0.73 2.62 -0.94; O 0.20 -2.53 1.44; O -2.97 -0.66 0.16; O 2.86 -0.94 0.60; O -1.17 -2.49 -1.38; O 0.28 2.34 2.01; O 2.43 1.94 -0.25; In -0.33 0.77 3.33; Ga 2.01 -2.35 1.56", "its_own_atoms'_wavenumbers_cm⁻¹": [254, 207, 161], "trapped_electrons'_Kohn–Sham_level_from_the_conduction_edge_eV": {"r²SCAN": -0.82, "HSE06": -1.53, "DD-PBE0": -2.42, "HISS": -2.15, "HSE06, relaxed": -1.53}, "formation_energy_eV": {"r²SCAN": 3.96, "HSE06": 3.8, "DD-PBE0": 3.4, "HISS": 3.69, "HSE06, relaxed": 3.77}, "of_which_the_images'_correction_in_r²SCAN_eV": 0.12, "to_add_for_a_free_energy_eV": {"against": "1 bar of Cl₂ and 0.2 bar of O₂"}}], "between_the_charges'_forms_in_r²SCAN_Å": {"+1 and −1": 0.5}, "levels_from_the_conduction_edge_eV": {"(+1/−1)": {"r²SCAN": 0.95, "HSE06": 0.76, "DD-PBE0": 0.37, "HISS": 0.51, "HSE06, relaxed": 0.74}}, "stablest_of_these_charges_at_the_conduction_edge,_before_any_hop": {"r²SCAN": "+1", "HSE06": "+1", "DD-PBE0": "+1", "HISS": "+1", "HSE06, relaxed": "+1"}, "those_methods_agree_on_it": true, "formation_energy_of_this_site's_bare_vacancy,_before_any_settling_elsewhere,_by_charge_eV": {"+2": {"r²SCAN": 2.62, "HSE06": 2.71, "DD-PBE0": 3.52, "HISS": 3.51, "HSE06, relaxed": 2.75}, "0": {"r²SCAN": 4.02, "HSE06": 3.85, "DD-PBE0": 3.96, "HISS": 4.37, "HSE06, relaxed": 3.79}}, "energy_of_filling_it_from_½Cl₂,_with_electrons_at_the_conduction_edge_eV": {"from charge 0 to +1": {"r²SCAN": -1.96, "HSE06": -1.57, "DD-PBE0": -1.29, "HISS": -1.71, "HSE06, relaxed": -1.5}, "from charge +2 to +1": {"r²SCAN": -0.56, "HSE06": -0.43, "DD-PBE0": -0.86, "HISS": -0.85, "HSE06, relaxed": -0.46}}, "if_it_parts_into_that_vacancy_and_a_distant_ion": {"added_ions_compared_in_this_cell": 1, "formation_energy_of_the_lowest_at_−1_eV": {"r²SCAN": -1.06, "HSE06": -0.94, "DD-PBE0": -1.41, "HISS": -1.51, "HSE06, relaxed": -0.97}, "its_sum_with_the_neutral_vacancy's_eV": {"r²SCAN": 2.96, "HSE06": 2.91, "DD-PBE0": 2.54, "HISS": 2.86, "HSE06, relaxed": 2.82}, "that_sum_over_the_searched_form_at_−1_eV": {"r²SCAN": -1.0, "HSE06": -0.89, "DD-PBE0": -0.85, "HISS": -0.83, "HSE06, relaxed": -0.95}, "level_(+1/−1)_with_that_sum,_from_the_conduction_edge_eV": {"r²SCAN": 0.45, "HSE06": 0.31, "DD-PBE0": -0.06, "HISS": 0.1, "HSE06, relaxed": 0.26}}, "notes": ["At charge +1, the film doesn't go back once the defect is undone, but in r²SCAN stays 0.07 eV over where it began.", "In r²SCAN, HSE06, DD-PBE0, HISS and relaxed HSE06 it's a shallow donor here, unless the ion can leave its site behind, and this form at −1 is at most metastable."], "note_on_the_runs": "A run of rough relaxations has up to four, with the time of all and the steps of the longest.", "run_times": ["rough r²SCAN relaxations of a search, in our DFT code, 36 runs (168 atoms): 135 to 2,323 s each on 4 vCPUs (AMD EPYC, Intel Xeon).", "relaxations with a learned potential, and not DFT (168 atoms): 5 s on one shared H100.", "r²SCAN relaxation and single point, in our DFT code, 3 runs (168 atoms): 260 to 716 s each on 8 vCPUs (Intel Xeon).", "single points in HSE06, DD-PBE0, HISS, with the search for lower states, in our DFT code, 2 runs (168 atoms): 40 to 43 s each on one H100.", "HSE06 relaxation and single point, in our DFT code, 2 runs (168 atoms): 24 s each on one H100.", "r²SCAN force constants by finite differences, in our DFT code, 3 runs (168 atoms): 170 to 671 s each on 8 vCPUs (AMD EPYC, Intel Xeon).", "the molecule Cl₂ in each method, with its modes, in our DFT code (2 atoms): 148 s on 8 vCPUs (AMD EPYC).", "the molecule O₂ in each method, in our DFT code (2 atoms): 69 s on one H200.", "rough r²SCAN relaxations of a search, in our DFT code (168 atoms): 44 s on 8 vCPUs (AMD EPYC).", "r²SCAN relaxation and single point, in our DFT code (168 atoms): 13 s on one H200.", "single points in HSE06, DD-PBE0, HISS, with the search for lower states, in our DFT code (168 atoms): 37 s on one H200.", "HSE06 relaxation and single point, in our DFT code (168 atoms): 21 s on one H200.", "single points in r²SCAN, HSE06, DD-PBE0, HISS, with the search for lower states, in our DFT code (168 atoms): 123 s on one H200.", "single points in HSE06, with the search for lower states, in our DFT code (168 atoms): 37 s on one H200."]}